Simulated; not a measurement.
{"formula": "CaLaMgTaO6", "space_group": "Pc", "property": "band gap", "method": {"name": "HSE06, without phonons or spin–orbit coupling, but for the values that name the coupling", "program": "dft"}, "notes": ["HSE06's band edges were sought on its k-mesh, at points where the ground state's bands lie at or near their edges, and where its own levels pointed to a narrower gap. So a place that symmetry doesn't fix is usually taken from those bands, and is only rough.", "The change that spin–orbit coupling makes to the gap is from HSE06 made self-consistent with it.", "Coordinates of k are in the reciprocal axes of the conventional cell."], "values": {"band_gap_eV": 5.89, "gap_type": "indirect, but nearly direct", "valence_top_at": "near k = (0.39, 0.01, −0.57)", "conduction_bottom_at": "Γ", "least_direct_gap_eV": 5.91, "least_direct_gap_at": "Γ", "band_gap_with_spin_orbit_eV": 5.84, "gap_type_with_spin_orbit": "direct, or nearly so", "least_direct_gap_with_spin_orbit_eV": 5.84}, "structure": {"cell": {"a": 5.54, "b": 5.644, "c": 9.63, "beta": 125.04}, "sites": [["Ca", "2a", 0, 0.2026, 0], ["La", "2a", 0.4777, 0.2885, 0.4974], ["Mg", "2a", 0.2373, 0.2501, 0.7493], ["Ta", "2a", 0.7358, 0.2481, 0.2473], ["O", "2a", 0.0648, 0.0441, 0.2923], ["O", "2a", 0.4036, 0.4478, 0.2035], ["O", "2a", 0.4879, 0.0357, 0.7024], ["O", "2a", 0.5854, 0.2736, 0.0053], ["O", "2a", 0.8976, 0.2211, 0.4927], ["O", "2a", 0.9841, 0.465, 0.7983]], "relaxed_in": "r²SCAN", "starting_structure": "a calculated one from the Materials Project"}, "ground_state": {"method": "r²SCAN", "program": "dft", "energy_above_hull_meV_per_atom": 0, "band_gap_eV": 4.71, "band_gap_with_spin_orbit_eV": 4.67, "magnetic_order": "none"}, "notes_on_the_results": {"on_the_method": {"known_error": "In our tests on 35 oxides of early transition metals to which it gave over 4 eV, HSE06's gap was always wider than the measured one, mostly an edge of absorption, by 1.0 eV on average."}}, "run_times": {"this_property": ["HSE06 single point with band energies, 2 runs (20 atoms): 29 s (18 k-points, bands at 1 k-point) and 37 s (24 k-points, bands at 6 k-points) on 16 vCPUs (AMD EPYC).", "HSE06+SOC single point with band energies (20 atoms, 18 k-points, bands at 1 k-point): 3.9 min on 16 vCPUs (AMD EPYC).", "Together these used 80 vCPU-minutes."]}}